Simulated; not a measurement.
{"formula": "SrCa3N2Br2", "space_group": "Pm", "property": "refractive index and optical absorption", "method": {"name": "r²SCAN by independent particles, moved to HSE06's gap, without excitons, local fields, phonons or spin–orbit coupling", "program": "dft", "known_error": "In our tests on 54 crystals with direct gaps over 1.2 eV, it missed the refractive index measured below the gap by 3% on average, while Abbe numbers were about a quarter too high, and absorption near the edge was often only half the measured."}, "notes": ["The onsets share the error of HSE06's gap. In our tests on 150 semiconductors to which it gave 1 to 4 eV, HSE06 missed the measured gap by 0.3 eV on average, and was up to about 1 eV too narrow in ionic ones.", "Coordinates of k are in the reciprocal axes of the conventional cell.", "The remaining notes are on the crystal's structure and ground state.", "The gap in r²SCAN is typically 20 to 30% too narrow, by our tests."], "structure": {"cell": {"a": 6.513, "b": 3.759, "c": 7.338, "beta": 107.29}, "sites": [["Sr", "1a", 0, 0, 0], ["Ca", "1a", 0.4543, 0, 0.3661], ["Ca", "1b", 0.5046, 0.5, 0.0223], ["Ca", "1b", 0.9551, 0.5, 0.3656], ["N", "1a", 0.725, 0, 0.1929], ["N", "1b", 0.2367, 0.5, 0.1951], ["Br", "1a", 0.2345, 0, 0.6838], ["Br", "1b", 0.7195, 0.5, 0.6756]], "relaxed_in": "r²SCAN", "starting_structure": "a calculated one from the Materials Project"}, "values": {"refractive_index_at_long_wavelengths": 2.09, "electronic_permittivity": 4.38, "refractive_index_at_589_nm": 2.18, "refractive_index_at_589_nm_by_polarisation": {"along a": 2.17, "along b": 2.17, "perpendicular to the ab plane": 2.2}, "birefringence_at_long_wavelengths": 0.029, "birefringence_at_589_nm": 0.03, "abbe_number": 15, "onset_of_direct_absorption_at_1_per_μm_eV": 3.39, "onset_above_band_gap_eV": 0.07, "onset_of_direct_absorption_at_10_per_μm_eV": 3.89, "direct_absorption_at_589_nm_per_μm": 0, "efficiency_of_an_ideal_solar_cell_0.5_μm_thick_by_direct_absorption_percent": 1.8}, "ground_state": {"method": "r²SCAN", "program": "dft", "energy_above_hull_meV_per_atom": 13, "magnetic_order": "none"}, "notes_on_the_results": {"notes": ["Every transition is moved up by 0.73 eV, which makes the least direct gap 3.32 eV, as in HSE06. That is also its band gap.", "The transition across r²SCAN's least direct gap, at the zone-boundary point k = (0.5, 0.5, −0.5), is weak: its Kane energy 2|p|²/m is 0.51 eV, as a mean over polarisations. That is summed over the 2 transitions within about 0.03 eV of the lowest. No transition at that point up to 3.0 eV higher has a mean Kane energy of 1 eV.", "The polarisations' onsets lie close together: their spread, from where one reaches 1 per μm to where all do, is 0.08 eV.", "Up to 10 eV, the mean ε₂, smoothed by 0.1 eV, has peaks of 5.4 at 5.1 eV, 3.9 at 6.7 eV and 6.5 at 9.1 eV."]}, "run_times": {"this_property": ["HSE06 single point with band energies (8 atoms, 48 k-points, bands at 4 k-points): 7 s on 16 vCPUs (AMD EPYC).", "r²SCAN single point with independent-particle optics (8 atoms, 100 k-points, 50-point k-mesh for the optics, 85 bands, k·p interpolation between the k-points): 1.9 min on 4 vCPUs (Intel Xeon).", "r²SCAN single point with independent-particle optics (8 atoms, 100 k-points, 1 k-point for the optics, 36 empty bands): 44 s on 4 vCPUs (Intel Xeon).", "Together these used 13 vCPU-minutes."]}}